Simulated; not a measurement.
{"conductor": "Cu (fcc)", "boundary": "Σ9 (114)[1-10] symmetric tilt boundary", "disorientation_deg": 38.9, "guest": "P", "series": ["The resistance that guests add to the Σ9 (114)[1-10] symmetric tilt boundary of Cu (fcc)", "The resistance that P adds to conductors' grain boundaries"], "method": "Landauer transmission at zero bias between two semi-infinite perfect crystals, from plane-wave PAW DFT in our DFT code, in r²SCAN, PBEsol and LAK (the meta-GGA of Lebeda, Aschebrock and Kümmel), all on one structure. The junction's potential comes from a slab of 128 atoms, with about 15 Å or more of each crystal, k-points that span 38 Å or more, a Gaussian smearing of 0.1 eV and no search for lower electronic states. Each crystal's potential comes from a bulk run of its own. The plane waves fade out smoothly around 450 eV in r²SCAN, 360 eV in PBEsol and 570 eV in LAK. The conductance per area, G, is averaged over the electrons' energies at 300 K, with the atoms at rest, and is summed over 1,071 inequivalent k-points in r²SCAN, which the program refined. With G₁ and G₂ the perfect crystals' ballistic conductances, the specific resistance is 1/G − (1/G₁ + 1/G₂)/2, a formula that takes the arriving electrons' directions to be randomised. 1 fΩ m² is 10⁻¹⁵ Ω m². Those sizes and methods are of the cell with 3.69 guests per nm². The clean boundary has the same cutoffs, in its own repeat.", "structure_found_by": "The clean boundary is flat, ordered and at 0 K. 12,279 trials on interatomic potentials, ranked by the learned potential PET-MAD, proposed its forms. r²SCAN relaxed the best in a periodic bicrystal, whose boundaries are about 11 Å apart, and this is the lowest that ended soundly, or the simplest that ties with it. It was then set between two perfect crystals at r²SCAN's lattice, which were held at the offset of that bicrystal's grains, and r²SCAN relaxed the 24 Å between them again, in a slab with about 7 Å or more of each. At 0.92 guests per nm², a learned potential proposed the guest's sites, r²SCAN relaxed 8 of them, and the lowest sound one was taken. Each denser cell starts from that site in a smaller repeat, with no new search, so it needn't be the lowest form at its coverage, and whether it would form wasn't calculated. Every cell was relaxed as a bicrystal with guests at one of its two boundaries, whose grains could part and slide, and then between perfect crystals as the clean one was. The guests are an ordered array, and not a random one. The dilute guest had no moment over 0.1 μB, so no cell has spin.", "tests": "On 15 ordered grain boundaries in 11 conductors, 25 Å of each crystal in the slab changed the resistance by at most 0.5%. Relaxing a region about 10 Å thicker around each of those boundaries changed its resistance by at most 2%. As a second code, SIESTA with TBtrans repeated 200 of our smaller ordered boundaries in PBEsol, on the same structures and by the same formula. Of those, 95 had a guest, and 183 were drawn at random. It gave no result on 2 more. Our DFT code's whole resistance differed from SIESTA's by a median 1.3%, and by at most 20%. In seven null tests, in which the guest was the host's own atom in a shaken supercell, the resistance came within 1.5% of the clean boundary's, and our margin for a real change is twice that. Without the refined run, what the guests add in the main method moved by a median 0.2% of the clean boundary's resistance, and by at most 3%, in 51 cells of 19 cases. A null test at copper's coherent twin was then 3.6% off, so without that run the margin is 7% at a boundary that reflects under a tenth.", "lab_check": "We found no usable measurement of what a known amount of an impurity adds to a boundary's resistance. On elemental metals' clean boundaries this method missed its lab check, as in earlier studies, since real polycrystals resisted up to several times as much.", "doubts": ["Some of these results are doubtful; see the notes after them."], "the_dilute_site": {"about": "In r²SCAN, PBEsol and RPBE, on r²SCAN's structures, scaled to each method's lattice, at a fixed length and at 0 K. A negative energy favours the boundary over the guest's lowest site in the bulk. In 20 tests, twice the area moved such an energy by about 0.04 eV on average (3 to 6% of the mean size), and by 0.2 eV at most. The lab check above isn't of these energies.", "sort": "in place of Cu", "distance_from_the_boundary's_plane_A": 0.6, "segregation_energy_eV": {"r²SCAN": -0.38, "PBEsol": -0.37, "RPBE": -0.32}}, "by_coverage": [{"guests_per_nm2": 0.92, "guests'_spacing_along_their_rows_and_between_those_A": [10.1, 10.7], "doubts": ["Some of these results are doubtful; see the notes after them."], "results": {"r²SCAN": {"specific_resistance_fOhm_m2": 0.199, "conductance_per_fOhm_m2": 0.924, "perfect_crystal's_ballistic_conductance_per_fOhm_m2": 1.13, "percent_of_channels_reflected": 18.4, "program's_estimate_of_the_k_sum's_error_in_the_conductance_percent": 0.4}, "PBEsol": {"specific_resistance_fOhm_m2": 0.193, "conductance_per_fOhm_m2": 0.9309, "perfect_crystal's_ballistic_conductance_per_fOhm_m2": 1.14, "percent_of_channels_reflected": 18.0, "program's_estimate_of_the_k_sum's_error_in_the_conductance_percent": 0.4}, "LAK": {"specific_resistance_fOhm_m2": 0.208, "conductance_per_fOhm_m2": 0.9144, "perfect_crystal's_ballistic_conductance_per_fOhm_m2": 1.13, "percent_of_channels_reflected": 19.0, "program's_estimate_of_the_k_sum's_error_in_the_conductance_percent": 0.4}}, "clean_boundary's_specific_resistance_fOhm_m2": {"r²SCAN": 0.118, "PBEsol": 0.118, "LAK": 0.122}, "added_resistance_fOhm_m2": {"r²SCAN": 0.081, "PBEsol": 0.076, "LAK": 0.086}, "added_as_percent_of_the_clean": {"r²SCAN": 69, "PBEsol": 64, "LAK": 70}, "agreement": "All 3 methods with a value have it raise the resistance, by 64% to 70%.", "in_r²SCAN": {"guest's_neighbours_within_1.25_times_its_shortest_bonds_A": {"Cu": [2.36, 2.36, 2.41, 2.41, 2.43, 2.43, 2.54, 2.54, 2.55, 2.55, 2.85]}, "widening_over_the_clean_boundary_A": 0.01, "grains'_slide_from_the_start_A": 0.02, "largest_change_in_a_distance_under_3.5_A_from_the_start_A": 0.03, "guest's_Bader_charge_e": -0.55}, "notes_on_the_results": {"doubts": ["In r²SCAN and PBEsol and LAK this cell or the clean one lacks the second, refined self-consistent run, so their difference is less sure."]}}, {"guests_per_nm2": 3.69, "guests'_spacing_along_their_rows_and_between_those_A": [2.5, 10.7], "doubts": ["Some of these results are doubtful; see the notes after them."], "results": {"r²SCAN": {"specific_resistance_fOhm_m2": 0.384, "conductance_per_fOhm_m2": 0.7889, "perfect_crystal's_ballistic_conductance_per_fOhm_m2": 1.13, "percent_of_channels_reflected": 30.3, "program's_estimate_of_the_k_sum's_error_in_the_conductance_percent": 0.4}, "PBEsol": {"specific_resistance_fOhm_m2": 0.366, "conductance_per_fOhm_m2": 0.8019, "perfect_crystal's_ballistic_conductance_per_fOhm_m2": 1.13, "percent_of_channels_reflected": 29.3, "program's_estimate_of_the_k_sum's_error_in_the_conductance_percent": 0.4}, "LAK": {"specific_resistance_fOhm_m2": 0.409, "conductance_per_fOhm_m2": 0.7728, "perfect_crystal's_ballistic_conductance_per_fOhm_m2": 1.13, "percent_of_channels_reflected": 31.6, "program's_estimate_of_the_k_sum's_error_in_the_conductance_percent": 0.4}}, "clean_boundary's_specific_resistance_fOhm_m2": {"r²SCAN": 0.118, "PBEsol": 0.118, "LAK": 0.122}, "added_resistance_fOhm_m2": {"r²SCAN": 0.266, "PBEsol": 0.248, "LAK": 0.287}, "added_as_percent_of_the_clean": {"r²SCAN": 226, "PBEsol": 211, "LAK": 235}, "agreement": "All 3 methods with a value have it raise the resistance, by 211% to 235%.", "in_r²SCAN": {"guest's_neighbours_within_1.25_times_its_shortest_bonds_A": {"Cu": [2.36, 2.36, 2.37, 2.38, 2.45, 2.45, 2.55, 2.55], "P": [2.53, 2.53]}, "widening_over_the_clean_boundary_A": 0.06, "grains'_slide_from_the_start_A": 0.13, "largest_change_in_a_distance_under_3.5_A_from_the_start_A": 0.18, "guest's_Bader_charge_e": -0.43}, "notes_on_the_results": {"doubts": ["In r²SCAN and PBEsol and LAK this cell or the clean one lacks the second, refined self-consistent run, so their difference is less sure."]}}], "the_boundary": {"about": "In r²SCAN, for the clean boundary in the periodic bicrystal. A bond joins atoms within 3.05 Å. An atom is disturbed if its neighbours lie, as a root mean square, over a tenth of the shortest bond from their places in either grain. The grains are distorted even in their middles, so the bicrystal's two boundaries interact. ", "lattice_constants_A": [3.576, 3.576, 3.576], "energy_J_m2": 0.664, "excess_volume_A3_per_A2": 0.12, "repeat's_area_A2": 27.1, "the_boundary's_plane_is": "a glide plane", "disturbed_atoms_per_nm2": 51.6, "net_bonds_missing_per_nm2": 7.4, "shortest_distances_A": {"bicrystal": {"Cu–Cu": 2.41}, "bulk": {"Cu–Cu": 2.53}}}, "structure_at_3.69_guests_per_nm2": {"guest's_place_among_the_atoms_between_counted_from_0": 26, "repeat_in_the_plane_A": [[2.5284, 0.0, 0.0], [0.0, 10.727, 0.0]], "lower_crystal": {"fills_the_heights_below_A": -0.362, "vectors_A": [[-2.5284, 0.0, 0.0], [0.0, -10.727, 0.0], [1.2642, -4.1716, 0.4214]], "atoms_A": [["Cu", 1.898, 8.059, 5.748]]}, "atoms_between_A": [["Cu", 1.897, 2.109, -0.15], ["Cu", 0.633, 8.655, 0.259], ["Cu", 1.897, 4.493, 0.702], ["Cu", 0.633, 0.322, 1.096], ["Cu", 1.897, 6.872, 1.528], ["Cu", 0.633, 2.716, 1.96], ["Cu", 1.897, 9.255, 2.345], ["Cu", 0.633, 5.103, 2.82], ["Cu", 1.897, 0.919, 3.185], ["Cu", 0.633, 7.481, 3.635], ["Cu", 1.897, 3.326, 4.074], ["Cu", 0.633, 9.844, 4.431], ["Cu", 1.897, 5.733, 4.942], ["Cu", 0.633, 1.516, 5.262], ["Cu", 1.897, 8.065, 5.764], ["Cu", 0.633, 3.978, 6.165], ["Cu", 1.897, 10.427, 6.5], ["Cu", 0.633, 6.325, 7.136], ["Cu", 1.897, 2.172, 7.294], ["Cu", 0.632, 8.638, 7.895], ["Cu", 1.897, 4.536, 8.32], ["Cu", 0.632, 0.375, 8.488], ["Cu", 0.632, 2.652, 9.394], ["Cu", 1.897, 6.892, 9.449], ["Cu", 1.897, 9.481, 9.873], ["Cu", 0.632, 4.8, 10.484], ["P", 0.634, 0.752, 10.826], ["Cu", 0.632, 8.104, 11.418], ["Cu", 1.897, 2.695, 11.609], ["Cu", 1.896, 6.134, 12.081], ["Cu", 1.898, 10.37, 12.479], ["Cu", 0.633, 4.193, 13.083], ["Cu", 1.896, 8.141, 13.568], ["Cu", 0.633, 1.666, 13.723], ["Cu", 1.897, 5.846, 14.475], ["Cu", 0.633, 10.026, 14.666], ["Cu", 1.897, 3.417, 15.117], ["Cu", 0.633, 7.643, 15.66], ["Cu", 1.897, 1.077, 15.912], ["Cu", 0.633, 5.195, 16.49], ["Cu", 1.897, 9.444, 16.816], ["Cu", 0.633, 2.833, 17.247], ["Cu", 1.897, 7.01, 17.714], ["Cu", 0.633, 0.48, 18.064], ["Cu", 1.897, 4.613, 18.561], ["Cu", 0.633, 8.814, 18.924], ["Cu", 1.897, 2.241, 19.364], ["Cu", 0.633, 6.415, 19.801], ["Cu", 1.898, 10.591, 20.185], ["Cu", 0.633, 4.022, 20.646], ["Cu", 1.898, 8.207, 21.039], ["Cu", 0.634, 1.64, 21.468], ["Cu", 1.897, 5.816, 21.893], ["Cu", 0.634, 9.987, 22.296], ["Cu", 1.898, 3.425, 22.735], ["Cu", 0.634, 7.603, 23.148]], "upper_crystal": {"fills_the_heights_above_A": 23.358, "vectors_A": [[2.5284, 0.0, 0.0], [0.0, 10.727, 0.0], [-1.2642, 4.1716, 0.4214]], "atoms_A": [["Cu", 0.634, 2.828, 17.247]]}}, "notes_on_the_results": {"doubts": ["Few or none of the search's random starts led straight to this form, so a lower one may well exist."]}, "run_times": ["r²SCAN relaxation between two leads, in our DFT code (90 atoms): 10 s on one H200.", "r²SCAN relaxation of a bicrystal and its third vector, in our DFT code (216 atoms): 21 s on one H100.", "r²SCAN relaxation of a bicrystal and its third vector, in our DFT code (216 atoms): 149 s on 32 vCPUs (Intel Xeon).", "r²SCAN relaxation between two leads, in our DFT code, 2 runs (90 to 360 atoms): 15 to 45 s each on one H100.", "r²SCAN transmission in our DFT code, 3 runs (128 to 512 atoms): 85 to 743 s each on one H100.", "PBEsol transmission in our DFT code, 3 runs (128 to 512 atoms): 89 to 784 s each on one H100.", "LAK transmission in our DFT code, 3 runs (128 to 512 atoms): 95 to 1,536 s each on one H100.", "r²SCAN relaxation of a bicrystal and its third vector, in our DFT code, 2 runs (54 atoms): 28 to 46 s each on 16 vCPUs (AMD EPYC)."]}